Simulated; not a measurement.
{"formula": "Mg5Te4Se", "space_group": "P3m1", "property": "electric field gradients and quadrupole couplings", "method": {"name": "r²SCAN+rVV10", "program": "dft", "known_error": "In our tests on 74 crystals, 83 quadrupole couplings of various elements lay typically 10% from the measured ones, and within 25% four times in five, though small ones can be far off."}, "notes": ["The gradients are for atoms at rest. Vzz is the tensor's principal value of largest size. A coupling is the size of eQVzz/h, for the isotope's tabulated quadrupole moment Q (Stone, IAEA, INDC(NDS)-0833, 2021). A site's number counts its element's sites in the structure's order.", "Spin–orbit coupling is left out, which can move the gradients at and beside Te. In our tests it moved some heavy elements' by next to nothing, and Bi's in Bi₂Se₃ by over half.", "The remaining notes are on the crystal's structure and ground state.", "The gap in r²SCAN+rVV10 is typically 20 to 30% too narrow, by our tests.", "With spin–orbit coupling a gap in r²SCAN+rVV10 is usually too narrow, so it needn't be nearer the real one than the gap without."], "structure": {"cell": {"a": 4.49, "c": 36.491}, "sites": [["Mg", "1a", 0, 0, 0], ["Mg", "1a", 0, 0, 0.1911], ["Mg", "1a", 0, 0, 0.3821], ["Mg", "1a", 0, 0, 0.5881], ["Mg", "1a", 0, 0, 0.794], ["Mg", "1b", "1/3", "2/3", 0.0878], ["Mg", "1b", "1/3", "2/3", 0.2788], ["Mg", "1b", "1/3", "2/3", 0.4851], ["Mg", "1b", "1/3", "2/3", 0.691], ["Mg", "1b", "1/3", "2/3", 0.897], ["Te", "1a", 0, 0, 0.1145], ["Te", "1a", 0, 0, 0.3056], ["Te", "1a", 0, 0, 0.5115], ["Te", "1a", 0, 0, 0.7175], ["Te", "1a", 0, 0, 0.9234], ["Te", "1b", "1/3", "2/3", 0.4085], ["Te", "1b", "1/3", "2/3", 0.6145], ["Te", "1b", "1/3", "2/3", 0.8205], ["Se", "1b", "1/3", "2/3", 0.0175], ["Se", "1b", "1/3", "2/3", 0.2086]], "relaxed_in": "r²SCAN+rVV10", "starting_structure": "a calculated one from the Alexandria database"}, "values": {"sites": {"Mg1": {"Vzz_1e21_V_per_m2": 0.171, "asymmetry": 0.0, "Vzz_axis": "along c (towards a neighbouring Te)", "isotope": "25Mg", "quadrupole_coupling_size_MHz": 0.824, "highest_NQR_line_MHz": 0.247}, "Mg2": {"Vzz_1e21_V_per_m2": 0.191, "asymmetry": 0.0, "Vzz_axis": "along c (towards a neighbouring Te)", "isotope": "25Mg", "quadrupole_coupling_size_MHz": 0.917, "highest_NQR_line_MHz": 0.275}, "Mg3": {"Vzz_1e21_V_per_m2": 0.137, "asymmetry": 0.0, "Vzz_axis": "along c (towards a neighbouring Te)", "isotope": "25Mg", "quadrupole_coupling_size_MHz": 0.659, "highest_NQR_line_MHz": 0.198}, "Mg4": {"Vzz_1e21_V_per_m2": 0.115, "asymmetry": 0.0, "Vzz_axis": "along c (towards a neighbouring Te)", "isotope": "25Mg", "quadrupole_coupling_size_MHz": 0.554, "highest_NQR_line_MHz": 0.166}, "Mg5": {"Vzz_1e21_V_per_m2": 0.115, "asymmetry": 0.0, "Vzz_axis": "along c (towards a neighbouring Te)", "isotope": "25Mg", "quadrupole_coupling_size_MHz": 0.555, "highest_NQR_line_MHz": 0.166}, "Mg6": {"Vzz_1e21_V_per_m2": -0.42, "asymmetry": 0.0, "Vzz_axis": "along c (towards a neighbouring Se)", "isotope": "25Mg", "quadrupole_coupling_size_MHz": 2.0, "highest_NQR_line_MHz": 0.601}, "Mg7": {"Vzz_1e21_V_per_m2": -0.43, "asymmetry": 0.0, "Vzz_axis": "along c (towards a neighbouring Se)", "isotope": "25Mg", "quadrupole_coupling_size_MHz": 2.08, "highest_NQR_line_MHz": 0.623}, "Mg8": {"Vzz_1e21_V_per_m2": 0.114, "asymmetry": 0.0, "Vzz_axis": "along c (towards a neighbouring Te)", "isotope": "25Mg", "quadrupole_coupling_size_MHz": 0.549, "highest_NQR_line_MHz": 0.165}, "Mg9": {"Vzz_1e21_V_per_m2": 0.116, "asymmetry": 0.0, "Vzz_axis": "along c (towards a neighbouring Te)", "isotope": "25Mg", "quadrupole_coupling_size_MHz": 0.557, "highest_NQR_line_MHz": 0.167}, "Mg10": {"Vzz_1e21_V_per_m2": 0.128, "asymmetry": 0.0, "Vzz_axis": "along c (towards a neighbouring Te)", "isotope": "25Mg", "quadrupole_coupling_size_MHz": 0.616, "highest_NQR_line_MHz": 0.185}, "Te1": {"Vzz_1e21_V_per_m2": 3.68, "asymmetry": 0.0}, "Te2": {"Vzz_1e21_V_per_m2": 3.5, "asymmetry": 0.0}, "Te3": {"Vzz_1e21_V_per_m2": 2.24, "asymmetry": 0.0}, "Te4": {"Vzz_1e21_V_per_m2": 2.24, "asymmetry": 0.0}, "Te5": {"Vzz_1e21_V_per_m2": 2.43, "asymmetry": 0.0}, "Te6": {"Vzz_1e21_V_per_m2": 2.22, "asymmetry": 0.0}, "Te7": {"Vzz_1e21_V_per_m2": 2.24, "asymmetry": 0.0}, "Te8": {"Vzz_1e21_V_per_m2": 2.24, "asymmetry": 0.0}, "Se1": {"Vzz_1e21_V_per_m2": -5.53, "asymmetry": 0.0}, "Se2": {"Vzz_1e21_V_per_m2": -5.56, "asymmetry": 0.0}}}, "ground_state": {"method": "r²SCAN+rVV10", "program": "dft", "energy_above_hull_meV_per_atom": 19, "magnetic_order": "none"}, "run_times": {"this_property": ["r²SCAN+rVV10 single point with electric field gradients (20 atoms, 81 k-points): 16 s on 16 vCPUs (AMD EPYC)."]}}